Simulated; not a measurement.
{"formula": "AgGaTe1.25S0.75", "space_group": "I-42d", "property": "random alloy", "of": {"alloy": "AgGa(Te1-xSx)2", "x": 0.375}, "method": {"name": "r²SCAN+rVV10 on a special quasirandom cell of 80 atoms, at 0 K and without the entropy of mixing; the gap is HSE06's without spin–orbit coupling, self-consistent on one k-point, plus what a dense mesh adds in the end members, and with degenerate band edges averaged", "program": "The DFT code, and icet 4.0 for the arrangement", "known_error": "In our tests on 14 alloys of tetrahedral semiconductors, the gap (with spin–orbit coupling, where that was calculated) was on average 0.2 eV narrower than the measured one (mostly at low temperature); and outside the nitrides the bowing was on average 0.1 eV off, and usually too small."}, "notes": ["The distances are means over each shared site's 4 nearest atoms."], "structure": {"cell": {"a": 6.101, "c": 11.365}, "sites": [["Ag", "4a", 0, 0, 0], ["Ga", "4b", 0, 0, 0.5], [{"Te": 0.625, "S": 0.375}, "8d", 0.275, 0.25, 0.125]], "relaxed_in": "r²SCAN+rVV10", "starting_structure": "one between the relaxed AgGaTe2 and AgGaS2, both begun in the structure of AgGaTe2, which is a measured one from the Crystallography Open Database"}, "values": {"band_gap_eV": 1.38, "band_gap_with_spin_orbit_eV": 1.28, "gap_type": "direct", "valence_top_at": "Γ", "conduction_bottom_at": "Γ", "bowing_at_this_x_eV": 1.09, "end_members_gaps_in_this_structure_eV": {"AgGaTe2": 1.25, "AgGaS2": 2.29}, "mixing_energy_meV_per_atom": 31.4, "interaction_parameter_eV_per_shared_site": 0.268, "formation_energy_eV_per_atom": -0.39, "density_g_per_cm3": 5.67, "volume_Å3_per_atom": 26.43, "volume_above_vegards_law_percent": -0.4, "mean_nearest_neighbour_distances_Å": {"Ag–Te": 2.78, "Ag–S": 2.56, "Ga–Te": 2.61, "Ga–S": 2.32}}, "ground_state": {"method": "r²SCAN+rVV10", "program": "dft", "energy_above_hull_meV_per_atom": 31}, "notes_on_the_results": {"notes": ["The gap with spin–orbit coupling is HSE06's, less the 0.10 eV that the coupling takes from r²SCAN+rVV10's gap in this cell.", "The structure is the supercell's average, in AgGaTe2's symmetry, and the atoms lie up to 0.50 Å from its sites. A learned potential took the relaxation's first steps, and DFT finished it.", "The formation energy is relative to fcc Ag, α-Ga, orthorhombic S₈ and trigonal Te."]}, "run_times": {"this_property": ["r²SCAN+rVV10 single point, 4 runs (8 atoms): from 4 s (75 k-points) to 15 s (147 k-points) on 4 vCPUs, summing to 41 s.", "r²SCAN+rVV10 relaxation (8 atoms, 75 k-points, 5 steps): 9 s on 4 vCPUs (AMD EPYC 9R45).", "r²SCAN+rVV10 single point with band energies, 2 runs (8 atoms, 5×5×5 k-mesh): 12 s (bands at 3 k-points) and 23 s (bands at 61 k-points) on 4 vCPUs (Intel Xeon).", "r²SCAN+rVV10+SOC single point with band energies (8 atoms, 75 k-points, bands at 9 k-points): 20 s on 4 vCPUs (AMD EPYC 9R45).", "r²SCAN+rVV10+SOC single point with band energies (8 atoms, 75 k-points, with a search for the band edges over many further k-points): 14 s on 16 vCPUs (Intel Xeon).", "The learned potential PET-MAD, first guess at the structure, which DFT may not use (8 atoms): 11 s on 4 vCPUs (AMD EPYC).", "r²SCAN+rVV10 single point, 4 runs (8 atoms): from 9 s (75 k-points, spin-polarised) to 18 s (80 k-points) on 4 vCPUs (AMD EPYC), summing to 48 s.", "r²SCAN+rVV10 relaxation (8 atoms, 75 k-points, 5 steps): 13 s on 4 vCPUs (AMD EPYC).", "r²SCAN+rVV10 relaxation (80 atoms, 2×2×2 k-mesh, 5 steps): 1.7 min on 16 vCPUs (AMD EPYC).", "r²SCAN+rVV10 single point with band energies, 4 runs (8 atoms): from 6 s (75 k-points, bands at 3 k-points) to 10 s (10 k-points, bands at 3 k-points) on 4 vCPUs (AMD EPYC), summing to 33 s.", "r²SCAN+rVV10 single point with band energies (80 atoms, 1 k-point, bands at 1 k-point): 20 s on 16 vCPUs (AMD EPYC).", "The learned potential PET-MAD, relaxations of the shaken end members, with the choice of their supercell (80 atoms): 48 s on 4 vCPUs (AMD EPYC).", "HSE06 single point with band energies, 4 runs (8 atoms, bands at 3 k-points): from 12 s (10 k-points) to 44 s (75 k-points) on 16 vCPUs (AMD EPYC), summing to 99 s.", "icet and the learned potential PET-MAD, search for a special quasirandom structure, and its relaxation to start DFT from (80 atoms): 51 s on 4 vCPUs (AMD EPYC).", "r²SCAN+rVV10+SOC single point with band energies, 2 runs (8 atoms, 10 k-points, bands at 3 k-points): 12 to 22 s each on 4 vCPUs (AMD EPYC).", "r²SCAN+rVV10+SOC single point with band energies (80 atoms, 1 k-point, bands at 1 k-point): 93 s on 16 vCPUs (AMD EPYC).", "HSE06 single point with unfolded bands (80 atoms, 1 k-point, bands at 1 k-point): 14 min on 32 vCPUs (AMD EPYC).", "Together these used 9.3 vCPU-hours.", "Of these, the runs added for a random alloy's supercell (methods run: r²SCAN+rVV10, a learned potential, HSE06, r²SCAN+rVV10+SOC) used 9.2 vCPU-hours.", "A calculation may also rest on runs that weren't added for it.", "Its runs, timed or not, include those on its pure end members."]}}